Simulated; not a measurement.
{"formula": "CaMnP2", "space_group": "Pnma", "property": "band gap", "method": {"name": "HSE06, without phonons or spin–orbit coupling", "program": "dft", "known_error": "In our tests HSE06 closed several narrow gaps, of up to 0.3 eV, and an optical one of 0.75 eV. A zero can also be false where the real crystal has a lower symmetry."}, "notes": ["The run keeps the crystal's symmetry, so it could miss a gap that needs orbitals or charges to order.", "The remaining notes are on the crystal's structure and ground state.", "r²SCAN can give a metal moments that are too large, or that the real one lacks, and can choose the wrong order."], "caution": "The crystal's structure or ground state is in some doubt; see the notes after the results.", "values": {"band_gap_eV": 0.0}, "structure": {"cell": {"a": 20.611, "b": 3.768, "c": 3.933}, "sites": [["Ca", "4c", 0.1087, 0.25, 0.1943], ["Mn", "4c", 0.2519, 0.25, 0.6965], ["P", "4c", 0.0035, 0.25, 0.678], ["P", "4c", 0.3205, 0.25, 0.1964]], "relaxed_in": "r²SCAN", "starting_structure": "a calculated one from the Alexandria database"}, "ground_state": {"method": "r²SCAN", "program": "dft", "energy_above_hull_meV_per_atom": 52, "band_gap_eV": 0.0, "magnetic_order": "antiferromagnetic"}, "notes_on_the_results": {"notes": ["The bands touch, cross or nearly do, so any gap is under 0.05 eV.", "The band edges aren't followed once the gap has closed, so how far the bands overlap or have crossed is unknown.", "The remaining notes are on the crystal's structure and ground state.", "Another structure of this formula, one from our own calculations in space group Amm2, lies 24 meV per atom below the crystal.", "The ground state's bands, in r²SCAN, touch or overlap only slightly, and that functional can close a real gap."]}, "run_times": {"this_property": ["HSE06 single point with band energies, 3 runs (16 atoms, 50 k-points, spin-polarised): from 2.5 min (bands at 15 k-points) to 2.7 min (bands at 14 k-points) on 16 vCPUs (Intel Xeon), summing to 7.8 min.", "HSE06 single point (16 atoms, 50 k-points, spin-polarised): 61 s on 16 vCPUs (Intel Xeon).", "Together these used 2.4 vCPU-hours."]}}